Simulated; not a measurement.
{"series": "Core levels after adsorption of the compounds MF3 on hydroxylated wurtzite ZnO(0001), with 5.6 bridging OH per nm²", "what_changes": "the central atom M", "about": "These values are gathered from the members' own records, and the series may have further members that aren't given here. A pair of members is compared in the methods that have both. The methods disagree on it if two put it in opposite orders, each by more than any stated margin, and it's otherwise too close to tell if one is within that margin. Signs are counted likewise. A percentage is null where the mean size is within the margin. Agreement between methods doesn't show that they're right.", "quantities": [{"quantity": "shift of the named atom's line from the free molecule's, in eV", "methods_and_checks": ["Plane-wave PAW DFT in VASP 6.6.1, as the difference of total energies with and without a core hole, corrected on a surface for the hole's periodic images. Each functional takes the same structure, which r²SCAN+rVV10 in our DFT code relaxed, mostly from a learned potential's proposal. Each element's binding energies are tied to one measured line, so the functionals' agreement on their size shows little, and it's their changes between members that test them. The runs have a frozen core, and on our test molecules r²SCAN's 2p shifts of Al, Si, P and S were on average 6 to 7% larger than all-electron PySCF's, by up to 0.6 eV, and some metals' were off by as large a share or more. A small shift whose initial- and final-state parts nearly cancel can be off by a larger one. A member with unlike atoms of an element gives the sort that its note names. Unless the quantity names an element, that atom can be of another element from one member to the next, as the one that binds comes first. Outside metals each face has its own zero, its vacuum level, so a change of binding energy between faces includes that of their potentials, and spectra wouldn't show it as it stands. Members can differ in their site and coverage, and their own records have the known errors."], "members": [{"member": "BF3", "note": "1s of B in BF3, bonded to 3 F, and to O of the surface; counted from free BF3's B bonded to 3 F; its own record has a doubt; its sort is unchecked against measurements", "r²SCAN": -5.68, "HSE06": -5.74, "PBEsol": -5.63}, {"member": "ClF3", "note": "2p3/2 of Cl in ClF3, bonded to 2 F, and to O of the surface; counted from free ClF3's Cl bonded to 3 F; its own record has a doubt; its sort is unchecked against measurements. Its energy was slow to settle, probably as electrons drifted into a level that the hole pulls down, so every functional's value may include some or all of that transfer. Its values, but for PBEsol's, are from a second start, which stops sooner, with less transfer of electrons, and where a transfer is real the first may be the better.", "r²SCAN": -6.22, "HSE06": -5.88, "PBEsol": -6.24}], "agreement": {"margin": 0.1, "all methods": {"on_each_member's_sign": {"agree": 2, "disagree": 0}, "on_each_pair's_order": {"agree": 1, "disagree": 0}}, "HSE06 against r²SCAN": {"on_each_member's_sign": {"agree": 2, "disagree": 0}, "on_each_pair's_order": {"agree": 1, "disagree": 0}, "mean_difference": 0.14, "mean_absolute_difference_as_percent_of_the_mean_size": 3.4, "mean_absolute_difference_in_changes_between_members_as_percent_of_their_mean_size": 74.1}, "PBEsol against r²SCAN": {"on_each_member's_sign": {"agree": 2, "disagree": 0}, "on_each_pair's_order": {"agree": 1, "disagree": 0}, "mean_difference": 0.015, "mean_absolute_difference_as_percent_of_the_mean_size": 0.6, "mean_absolute_difference_in_changes_between_members_as_percent_of_their_mean_size": 13.0}}}, {"quantity": "F 1s binding energy from the clean face's vacuum level, in eV", "methods_and_checks": ["Plane-wave PAW DFT in VASP 6.6.1, as the difference of total energies with and without a core hole, corrected on a surface for the hole's periodic images. Each functional takes the same structure, which r²SCAN+rVV10 in our DFT code relaxed, mostly from a learned potential's proposal. Each element's binding energies are tied to one measured line, so the functionals' agreement on their size shows little, and it's their changes between members that test them. The runs have a frozen core, and on our test molecules r²SCAN's 2p shifts of Al, Si, P and S were on average 6 to 7% larger than all-electron PySCF's, by up to 0.6 eV, and some metals' were off by as large a share or more. A small shift whose initial- and final-state parts nearly cancel can be off by a larger one. A member with unlike atoms of an element gives the sort that its note names. Unless the quantity names an element, that atom can be of another element from one member to the next, as the one that binds comes first. Outside metals each face has its own zero, its vacuum level, so a change of binding energy between faces includes that of their potentials, and spectra wouldn't show it as it stands. Members can differ in their site and coverage, and their own records have the known errors."], "members": [{"member": "BF3", "note": "1s of F in BF3, bonded to B, and to Zn of the surface; its own record has a doubt; its sort is unchecked against measurements", "r²SCAN": 689.34, "HSE06": 689.28, "PBEsol": 689.28}, {"member": "ClF3", "note": "1s of F in ClF3, bonded to Zn of the surface; its own record has a doubt; its sort is unchecked against measurements", "r²SCAN": 686.94, "HSE06": 686.79, "PBEsol": 686.99}], "agreement": {"margin": 0.1, "all methods": {"on_each_member's_sign": {"agree": 2, "disagree": 0}, "on_each_pair's_order": {"agree": 1, "disagree": 0}}, "HSE06 against r²SCAN": {"on_each_member's_sign": {"agree": 2, "disagree": 0}, "on_each_pair's_order": {"agree": 1, "disagree": 0}, "mean_difference": -0.105, "mean_absolute_difference_as_percent_of_the_mean_size": 0.0, "mean_absolute_difference_in_changes_between_members_as_percent_of_their_mean_size": 3.8}, "PBEsol against r²SCAN": {"on_each_member's_sign": {"agree": 2, "disagree": 0}, "on_each_pair's_order": {"agree": 1, "disagree": 0}, "mean_difference": -0.005, "mean_absolute_difference_as_percent_of_the_mean_size": 0.0, "mean_absolute_difference_in_changes_between_members_as_percent_of_their_mean_size": 4.6}}}, {"quantity": "shift from the substrate's own line, of a surface atom that the species has changed, in eV", "methods_and_checks": ["Plane-wave PAW DFT in VASP 6.6.1, as the difference of total energies with and without a core hole, corrected on a surface for the hole's periodic images. Each functional takes the same structure, which r²SCAN+rVV10 in our DFT code relaxed, mostly from a learned potential's proposal. Each element's binding energies are tied to one measured line, so the functionals' agreement on their size shows little, and it's their changes between members that test them. The runs have a frozen core, and on our test molecules r²SCAN's 2p shifts of Al, Si, P and S were on average 6 to 7% larger than all-electron PySCF's, by up to 0.6 eV, and some metals' were off by as large a share or more. A small shift whose initial- and final-state parts nearly cancel can be off by a larger one. A member with unlike atoms of an element gives the sort that its note names. Unless the quantity names an element, that atom can be of another element from one member to the next, as the one that binds comes first. Outside metals each face has its own zero, its vacuum level, so a change of binding energy between faces includes that of their potentials, and spectra wouldn't show it as it stands. Members can differ in their site and coverage, and their own records have the known errors."], "members": [{"member": "BF3", "note": "2p3/2 of surface Zn bonded to 3 O, and to F of the species; its own record has a doubt; its sort is unchecked against measurements. Its polar slab has a field that, by a PBEsol test of one ending, lowers the top's lines against the substrate's own by roughly 0.2 eV, which can be most of a shift.", "r²SCAN": 0.38, "HSE06": 0.45, "PBEsol": 0.33}, {"member": "ClF3", "note": "2p3/2 of surface Zn bonded to 4 O, and to F of the species; its own record has a doubt; its sort is unchecked against measurements. Its polar slab has a field that, by a PBEsol test of one ending, lowers the top's lines against the substrate's own by roughly 0.2 eV, which can be most of a shift.", "r²SCAN": 0.26, "HSE06": 0.31, "PBEsol": 0.17}], "agreement": {"margin": 0.1, "all methods": {"on_each_member's_sign": {"agree": 2, "disagree": 0}, "on_each_pair's_order": {"agree": 1, "disagree": 0}}, "HSE06 against r²SCAN": {"on_each_member's_sign": {"agree": 2, "disagree": 0}, "on_each_pair's_order": {"agree": 1, "disagree": 0}, "mean_difference": 0.06, "mean_absolute_difference_as_percent_of_the_mean_size": 18.8, "mean_absolute_difference_in_changes_between_members_as_percent_of_their_mean_size": 16.7}, "PBEsol against r²SCAN": {"on_each_member's_sign": {"agree": 2, "disagree": 0}, "on_each_pair's_order": {"agree": 1, "disagree": 0}, "mean_difference": -0.07, "mean_absolute_difference_as_percent_of_the_mean_size": 21.9, "mean_absolute_difference_in_changes_between_members_as_percent_of_their_mean_size": 33.3}}}]}